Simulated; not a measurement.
{"formula": "Ba5SrLa2Fe4O15", "space_group": "Cc", "property": "magnetic ground state among collinear orders", "method": {"name": "r²SCAN+U (U = 2.5 eV on Fe)", "program": "dft", "known_error": "On oxides and halides with a U in our tests, it told rightly whether a magnet has a net moment or is an antiferromagnet in 158 of 184, missed measured ordered moments by 0.3 μB on average, and gave an order to 10 of 11 that really have none. Its competing phases and elements may have used any of our builds. Put on one zero, their energies agreed within 0.13 meV per atom in nine of ten, but about one magnetic run in fifty ended in another state."}, "notes": ["The moments are spins alone, and a site's is that within a sphere whose radius is about 0.4 of its atom's shortest bond.", "A label such as Fe1 counts that element's sites, in the structure's order.", "In our tests on oxides, the gap in r²SCAN with a U missed measured ones by 0.5 eV on average, and was about as often too wide as too narrow."], "caution": "Some of these results are doubtful; see the notes after them.", "structure": {"cell": {"a": 11.837, "b": 20.487, "c": 7.054, "beta": 90.23}, "sites": [["Ba", "4a", 0, -0.0003, 0], ["Ba", "4a", 0.0066, 0.175, 0.1577], ["Ba", "4a", 0.0013, 0.3317, 0.4718], ["Ba", "4a", 0.2381, 0.4131, 0.1638], ["Ba", "4a", 0.2568, 0.0914, 0.6551], ["Sr", "4a", 0.2854, 0.2411, 0.3252], ["La", "4a", 0.2207, 0.2635, 0.8238], ["La", "4a", 0.4947, 0.0215, 0.3269], ["Fe", "4a", 0.2313, 0.4143, 0.6601], ["Fe", "4a", 0.2654, 0.0916, 0.1546], ["Fe", "4a", 0.4986, 0.1672, 0.5142], ["Fe", "4a", 0.5022, 0.3212, 0.1586], ["O", "4a", 0.0032, 0.251, 0.8314], ["O", "4a", 0.1231, 0.2938, 0.1554], ["O", "4a", 0.126, 0.3776, 0.836], ["O", "4a", 0.1324, 0.2019, 0.527], ["O", "4a", 0.1269, 0.4654, 0.5225], ["O", "4a", 0.136, 0.0591, 0.2661], ["O", "4a", 0.2368, 0.1662, 0.0089], ["O", "4a", 0.2766, 0.3399, 0.53], ["O", "4a", 0.3437, 0.4648, 0.7671], ["O", "4a", 0.3534, 0.0302, 0.0221], ["O", "4a", 0.3714, 0.309, 0.0111], ["O", "4a", 0.3755, 0.1233, 0.3309], ["O", "4a", 0.3785, 0.2077, 0.6652], ["O", "4a", 0.5148, 0.4027, 0.2694], ["O", "4a", 0.4973, 0.0832, 0.6599]], "relaxed_in": "r²SCAN+U (U = 2.5 eV on Fe)", "starting_structure": "a calculated one from the Materials Project"}, "values": {"magnetic_order": "ferrimagnetic", "kind_of_order_is_decided_in_this_method": false, "net_moment_μB_per_formula_unit": 10.0, "magnetisation_T": 0.27, "site_moments_μB": {"Fe1": 3.65, "Fe2": 3.66, "Fe3": -3.86, "Fe4": 3.65, "O1": 0.09, "O2": -0.15, "O3": 0.1, "O4": 0.19, "O5": 0.16, "O6": 0.2, "O7": 0.17, "O8": 0.19, "O9": 0.2, "O10": 0.17, "O11": 0.16, "O12": 0.1, "O13": -0.14, "O14": 0.2, "O15": -0.11}, "list_of_orders": [{"order": "the ground state's order (spins opposed in all of the Fe3–Fe4 pairs at 4.07 Å, all of the Fe2–Fe3 pairs at 4.09 Å, all of the Fe1–Fe3 pairs at 4.12 Å, none of the Fe1–Fe1 pairs at 4.98 Å and none of the Fe2–Fe4 pairs at 5.00 Å)", "energy_meV_per_magnetic_atom": -62}, {"order": "spins opposed in all of the Fe3–Fe4 pairs at 4.07 Å, all of the Fe2–Fe3 pairs at 4.09 Å, all of the Fe1–Fe3 pairs at 4.12 Å, all of the Fe1–Fe1 pairs at 4.98 Å and none of the Fe2–Fe4 pairs at 5.00 Å", "energy_meV_per_magnetic_atom": -62}, {"order": "spins opposed in all of the Fe3–Fe4 pairs at 4.07 Å, all of the Fe2–Fe3 pairs at 4.09 Å, all of the Fe1–Fe3 pairs at 4.12 Å, none of the Fe1–Fe1 pairs at 4.98 Å and all of the Fe2–Fe4 pairs at 5.00 Å", "energy_meV_per_magnetic_atom": -62}, {"order": "parallel spins", "energy_meV_per_magnetic_atom": 0}]}, "ground_state": {"method": "r²SCAN+U", "program": "dft", "energy_above_hull_meV_per_atom": 0}, "notes_on_the_results": {"notes": ["By their coarse meshes of k-points, the list's energies can be several meV off.", "The magnetic order is undecided, since the lowest states are too close to rank with confidence. One of them has opposed spins and no net moment, and the values are for another. Spins are opposed in all of the Fe3–Fe4 pairs at 4.03 Å and in all of the Fe2–Fe3 pairs at 4.05 Å. The pairs that O bridges at over 140° are Fe–O–Fe at 4.03 to 4.08 Å (175 to 177°), all opposed.", "This is the lowest state found from 73 collinear starts. The list's distances and energies, per Fe, are from rougher runs with fewer k-points, on the structure relaxed from parallel spins. With the two compared states relaxed and with the full k-points, this state lies 65 meV per Fe below parallel spins. The gap depends on the order: in r²SCAN+U and on the same k-points, another state, with opposed spins and no net moment, has a gap that is 0.14 eV wider. The list leaves out further states, from −61 up."]}}